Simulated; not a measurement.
{"formula": "AuInSn2", "space_group": "Cmcm", "property": "Mössbauer parameters", "of": {"nucleus": "197Au"}, "method": {"name": "r²SCAN", "program": "dft", "known_error": "Those of linear gold(I) were 11 to 38% too small, and those of square-planar gold(III) up to 1.9 mm/s off, most of all where the measured one is near zero."}, "notes": ["Spin–orbit coupling is left out, which can move the gradients at and beside Au, In and Sn. In our tests it moved some heavy elements' by next to nothing, and Bi's in Bi₂Se₃ by over half.", "The line was fitted to shifts from −1.47 to +2.45 mm/s, so one outside that range may be further off.", "The remaining notes are on the crystal's structure and ground state.", "r²SCAN puts grey tin, the reference for Sn, about 0.1 eV per atom too far below white tin, the metal (against the real difference in Mehl et al., arXiv:2010.07168). So a metal's formation energy can be about 0.1 eV too high for each Sn atom, as our fit to measured intermetallics also finds, with a wide scatter. That changes its energy above the hull only where elemental Sn is a competing phase."], "values": {"sites": {"Au": {"isomer_shift_mm_per_s": null, "quadrupole_splitting_mm_per_s": 0.34, "Vzz_1e21_V_per_m2": 3.22, "asymmetry": 0.02, "Vzz_axis": "along b (towards a neighbouring In)"}}}, "structure": {"cell": {"a": 4.226, "b": 13.094, "c": 7.319}, "sites": [["Au", "4c", 0, 0.1824, 0.25], ["In", "4c", 0, 0.9681, 0.25], ["Sn", "8f", 0, 0.3525, 0.4989]], "relaxed_in": "r²SCAN", "starting_structure": "a calculated one from the Alexandria database"}, "ground_state": {"method": "r²SCAN", "program": "dft", "energy_above_hull_meV_per_atom": 108, "magnetic_order": "none"}, "notes_on_the_results": {"notes": ["The parameters are for atoms at rest. Velocities are for the γ ray of 77.3 keV. The splitting has the sign of eQVzz, for the ground level's tabulated quadrupole moment Q of +547 mb (Stone, IAEA, INDC(NDS)-0833, 2021).", "At Au the isomer shift comes out as +3.81 mm/s.", "By Löwdin's projections in the DFT code, Au's d orbitals hold 9.59 electrons, and dxy + dx²−y² − (dxz + dyz)/2 − dz² is 0.00, with z along the axis of Vzz. These counts move charge from anions to cations, so they compare only between sites with like neighbours, and to about 0.03 electron. A positive imbalance makes Vzz more positive, but uneven p orbitals, which aren't counted, often outweigh it.", "The isomer shift is against a source in Pt, from the density at the nucleus by a straight line that is fitted to the measured shifts of 12 sites. It misses those by nearly a fifth of their range, so the shift isn't given as a value."]}, "run_times": {"this_property": ["r²SCAN single point with electric field gradients (8 atoms, 1,920 k-points): 1.9 min on 4 vCPUs (Intel Xeon).", "r²SCAN single point with electric field gradients on a coarser k-mesh as a check (8 atoms, 900 k-points): 28 s on 4 vCPUs (Intel Xeon).", "r²SCAN single point (8 atoms, 480 k-points): 35 s on 4 vCPUs (AMD EPYC).", "Together these used 12 vCPU-minutes."]}}